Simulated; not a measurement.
{"formula": "RuRhAlSi", "space_group": "F-43m", "property": "plasma frequency and Fermi velocity", "method": {"name": "r²SCAN", "program": "The DFT code and BoltzTraP2 26.3.1", "known_error": "In our tests on 28 metals, its plasma frequencies missed the measured ones by 13% in the median and were mostly too high, most of all in the magnets Fe and FeSn, at 1.7 and 2.6 times the measured."}, "notes": ["BoltzTraP2 interpolated the bands from 328 irreducible k-points. The sums over the Fermi surface are at 300 K, without spin–orbit coupling. The plasma frequency is Drude's, unscreened. All electrons are taken to have one mean free path λ, which isn't calculated. Correlations that make electrons heavier are left out."], "values": {"plasma_frequency_eV": 4.11, "rms_fermi_velocity_1e5_m_per_s": 5.39, "resistivity_times_mean_free_path_1e-16_ohm_m2": 20.4}, "structure": {"cell": {"a": 5.882}, "sites": [["Ru", "4a", 0, 0, 0], ["Rh", "4b", 0.5, 0.5, 0.5], ["Al", "4c", 0.25, 0.25, 0.25], ["Si", "4d", 0.75, 0.75, 0.75]], "relaxed_in": "r²SCAN", "starting_structure": "a calculated one from the Alexandria database"}, "ground_state": {"method": "r²SCAN", "program": "dft", "energy_above_hull_meV_per_atom": 70, "magnetic_order": "none"}, "notes_on_the_results": {"notes": ["On their own k-mesh, these sums have 0.28 states per eV and atom at the Fermi level."]}, "run_times": {"this_property": ["r²SCAN single point with band energies, 5 runs (4 atoms, 1,024 k-points): from 7 s (bands at 56 k-points) to 16 s (bands at 320 k-points) on 4 vCPUs, summing to 58 s.", "BoltzTraP2, band interpolation and Boltzmann transport, 3 runs (4 atoms, 4 bands): from 8 s (56 irreducible k-points) to 9 s (328 irreducible k-points) on 4 vCPUs (AMD EPYC), summing to 26 s.", "Together these used 5.6 vCPU-minutes."]}}